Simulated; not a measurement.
{"formula": "CsMnTiBr6", "space_group": "C2", "property": "refractive index and optical absorption", "method": {"name": "r²SCAN+U+rVV10 by independent particles, moved to HSE06's gap, without excitons, local fields, phonons or spin–orbit coupling", "program": "dft", "known_error": "We have no test on magnets, and in our tests on 54 other crystals with direct gaps over 1.2 eV, it missed the refractive index measured below the gap by 3% on average."}, "notes": ["In a magnet one shift for all transitions is crude, and those within an ion's own shell, which colour many such crystals, are missing.", "The onsets share the error of HSE06's gap. In our tests on 44 magnetic insulators of 3d metals, HSE06 missed the measured gap, mostly an edge of absorption, by 0.7 eV on average, and was usually too wide.", "Coordinates of k are in the reciprocal axes of the conventional cell.", "The remaining notes are on the crystal's structure and ground state.", "The crystal's structure is within 0.1 Å of space group P312.", "In our tests on five chlorides and bromides, the gap in r²SCAN with a U was up to 1.5 eV too narrow.", "r²SCAN+U+rVV10 can choose the wrong magnetic order, or give one to a crystal that really has none.", "With a U, an order of the d orbitals can distort a crystal far more than it really does."], "caution": "Some of these results are doubtful; see the notes after them.", "structure": {"cell": {"a": 6.828, "b": 11.779, "c": 8.095, "beta": 90.37}, "sites": [["Cs", "2a", 0, 0, 0], ["Mn", "2b", 0, 0.6698, 0.5], ["Ti", "2b", 0, 0.3328, 0.5], ["Br", "4c", 0.1355, 0.4959, 0.6841], ["Br", "4c", 0.1761, 0.185, 0.6851], ["Br", "4c", 0.1923, 0.8178, 0.6899]], "relaxed_in": "r²SCAN+U+rVV10 (U = 1.7 eV on Mn and 1.4 eV on Ti)", "starting_structure": "a calculated one from the Alexandria database"}, "values": {"refractive_index_at_long_wavelengths": 1.8, "electronic_permittivity": 3.23, "refractive_index_at_589_nm": 1.85, "refractive_index_at_589_nm_by_polarisation": {"at 27° from c": 1.83, "at 28° from a": 1.86, "along b": 1.87}, "birefringence_at_long_wavelengths": 0.027, "birefringence_at_589_nm": 0.04, "abbe_number": null, "onset_of_direct_absorption_at_1_per_μm_eV": 2.87, "onset_above_band_gap_eV": 0.27, "onset_of_direct_absorption_at_10_per_μm_eV": 4.04, "direct_absorption_at_589_nm_per_μm": 0, "efficiency_of_an_ideal_solar_cell_0.5_μm_thick_by_direct_absorption_percent": 3.6}, "ground_state": {"method": "r²SCAN+U+rVV10", "program": "dft", "energy_above_hull_meV_per_atom": 53, "magnetic_order": "ferromagnetic", "kind_of_order_is_decided_in_this_method": false}, "notes_on_the_results": {"notes": ["Every transition is moved up by 0.93 eV, which makes the least direct gap 2.61 eV, as in HSE06. That is also its band gap.", "The transition across r²SCAN+U+rVV10's least direct gap, at the zone-boundary point k = (0.5, 0.5, −0.5), is forbidden or nearly so: its Kane energy 2|p|²/m is under 0.01 eV. No transition at that point up to 3.0 eV higher has a mean Kane energy of 1 eV.", "Some polarisation reaches 1 per μm at 2.81 eV, but from 2.96 to 3.21 eV none does, and only at 3.30 eV do they all. The first polarisation lies along b and the last at 17° from c, 90° apart. In between, the strongest absorption falls back to 0.00 per μm, at 3.12 eV.", "Up to 10 eV, the mean ε₂, smoothed by 0.1 eV, has 5 peaks, of which the lowest in energy and the most prominent are 0.39 at 3.4 eV, 3.0 at 6.3 eV, 2.6 at 6.8 eV and 2.7 at 7.7 eV.", "The mean index rises by 0.0506 from 656 to 486 nm, for an Abbe number of 16.8, which doesn't count, since the crystal absorbs at or near those wavelengths.", "Sunlight (AM1.5G) offers 5.0 mA/cm² above the band gap of 2.61 eV, of which a film 500 nm thick on a mirror, with no reflection at its front, absorbs 1.7. With only the radiative loss of a perfect absorber with that gap, a film's efficiency would be 3.6%.", "A weaker band lies below the main absorption, and the onset at 1 per μm may be either's.", "The remaining notes are on the crystal's structure and ground state.", "The crystal's relaxation began in space group P312 with 9 atoms in the primitive cell, and didn't keep that symmetry.", "The magnetic order is undecided, since the lowest states are too close to rank with confidence."]}, "run_times": {"this_property": ["HSE06 single point with band energies (9 atoms, 3×3×3 k-mesh, bands at 5 k-points, spin-polarised): 62 s on 16 vCPUs (Intel Xeon).", "r²SCAN+U+rVV10 single point with independent-particle optics (9 atoms, 128 k-points, 64-point k-mesh for the optics, 108 bands, k·p interpolation between the k-points, spin-polarised): 1.8 min on 16 vCPUs (Intel Xeon).", "r²SCAN+U+rVV10 single point with independent-particle optics (9 atoms, 128 k-points, 1 k-point for the optics, 29 empty bands, spin-polarised): 97 s on 16 vCPUs (Intel Xeon).", "Together these used 71 vCPU-minutes."]}}